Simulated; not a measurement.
{"formula": "TaPd3", "space_group": "I4/mmm", "property": "surface energy and work function", "of": {"face": "(1 0 1)", "terminations": ["Pd, with Ta at 0.88 Å beneath it as cut", "Pd, with Pd at 0.88 Å and Ta at 1.75 Å beneath it as cut"]}, "method": {"name": "r²SCAN on a slab", "program": "dft", "known_error": "In our r²SCAN tests, work functions were 0.2 eV too low on average and up to 0.7 (37 faces of 16 crystals), and five elements' mean surface energies within 21% of measurement; compounds' are untested."}, "notes": ["The surface stress is rough: in our test on one face of a metal, it went from 0.8 to 1.9 N/m with the mesh and the thickness.", "The cut breaks 34.6 Pd–Pd (2.75 to 2.79 Å) and 23.1 Ta–Pd (2.75 to 2.79 Å) bonds per nm², for the two new faces together.", "The slab's two sides differ, so its energy and stress are their means, and any pair of numbers is in the order of the terminations.", "The slab is bare and stoichiometric. A learned potential (PET-OMat) chose its cut and starting positions, from which r²SCAN relaxed it, with its middle held. A reconstruction may have been missed, and no other thickness was tried.", "The values leave out spin–orbit coupling."], "values": {"mean_surface_energy_J_per_m2": 2.37, "work_function_eV": [4.52, 4.46], "mean_tensile_surface_stress_averaged_over_directions_N_per_m": 2.8, "outer_atoms_move_out_from_slab_middle_A": [{"Pd": -0.02}, {"Pd": -0.09}]}, "structure": {"cell": {"a": 3.894, "c": 8.007}, "sites": [["Ta", "2a", 0, 0, 0], ["Pd", "2b", 0, 0, 0.5], ["Pd", "4d", 0, 0.5, 0.25]], "relaxed_in": "r²SCAN", "starting_structure": "a measured one from the Crystallography Open Database", "slab": {"atoms": 16, "thickness_A": 14.0, "surface_cell": {"a": 3.89, "b": 4.86, "gamma": 113.6}}}, "ground_state": {"method": "r²SCAN", "program": "dft", "energy_above_hull_meV_per_atom": 0, "magnetic_order": "none"}, "notes_on_the_results": {"notes": ["Another cut of this face gives 2.35 J/m²."]}, "run_times": {"this_property": ["The learned potential PET-OMat, first guess at the structure, which DFT may not use (4 atoms): 13 s on 4 vCPUs (Intel Xeon).", "The learned potential PET-OMat, screening and relaxations of candidate slabs, 3 runs (at most 112 atoms): from 25 s (1 face) to 2.0 min (13 faces) on 16 vCPUs (AMD EPYC), summing to 3.0 min.", "r²SCAN relaxation in a fixed cell, 5 runs (cell with vacuum): from 41 s (16 atoms, 100 k-points, 3 steps) to 2.0 min (32 atoms, 50 k-points, 4 steps) on 16 vCPUs (AMD EPYC), summing to 6.7 min.", "r²SCAN single point, 5 runs: from 20 s (8 atoms, 1,700 k-points) to 77 s (32 atoms, 98 k-points, cell with vacuum) on 16 vCPUs (AMD EPYC), summing to 3.9 min.", "r²SCAN single point, 5 runs: from 48 s (4 atoms, 3,724 k-points) to 1.9 min (16 atoms, 196 k-points, cell with vacuum) on 4 vCPUs, summing to 6.9 min.", "Together these used 4.1 vCPU-hours.", "These runs were for 5 cuts of its faces together."]}}